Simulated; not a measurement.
{"formula": "Sc3Ag2Al", "space_group": "P4/mmm", "property": "orbital make-up of the electronic states", "method": {"name": "r²SCAN, with Löwdin's projections of the states", "program": "our DFT code", "known_error": "In our tests on 61 crystals, our DFT code and VASP agreed within 0.05 eV on a centre and 1 point on a share nine times in ten, but another choice of orbitals often changes a share by 10 to 60% of itself, and typically moves a centre by 0.1 eV, or by 0.3 for an early metal's d and 0.7 for a metal's p."}, "notes": ["Our DFT code projects the states on free atoms' orbitals, made orthogonal by Löwdin's method, and our own script averages over energy, so counts and shares are approximate.", "A shell's centre is the mean energy of the middle 80% of its filled states, over all its element's atoms, and its marks are the means around their 10% and 90% points. Its count includes its share of the bonds, so a formally empty shell has one too.", "Energies are from the Fermi level, and states are counted down to −12 eV, or −17 for Sc 3d and Al 3p. A shell may have gaps between its marks, so its centre is a mean and needn't be a level. Weight in a distant band can pull a mark far out, and the centre too.", "Densities of states are of both spins, and are converged to about 5%, except beside narrow peaks and in dips. Those at the Fermi level are averaged over about 0.1 eV, so beside a steep edge they take in its tail.", "The rest of the states lies in shells that aren't named, such as most elements' outer s, or in no orbital, as between the atoms. Most metals' empty p shells aren't projected on, so their neighbours' counts and shares take in part of that weight.", "The d shell of Sc is wide enough to take in part of the neighbours' states, so its weight in the filled states and at the Fermi level can be too high."], "structure": {"cell": {"a": 3.387, "c": 10.327}, "sites": [["Sc", "1a", 0, 0, 0], ["Sc", "2g", 0, 0, 0.3341], ["Ag", "2h", 0.5, 0.5, 0.1733], ["Al", "1d", 0.5, 0.5, 0.5]], "relaxed_in": "r²SCAN", "starting_structure": "a calculated one from the Open Quantum Materials Database"}, "values": {"filled_shells": {"Sc 3d": {"electrons_per_atom": 1.9, "centre_eV": -1.76, "lower_mark_eV": -5.2, "upper_mark_eV": -0.2}, "Ag 4d": {"electrons_per_atom": 9.7, "centre_eV": -5.38, "lower_mark_eV": -5.8, "upper_mark_eV": -4.7}, "Al 3p": {"electrons_per_atom": 2.6, "centre_eV": -2.42, "lower_mark_eV": -5.5, "upper_mark_eV": -0.7}}, "states_at_the_fermi_level_per_eV_per_atom": 0.53, "mean_states_per_eV_per_atom_in_ranges_from_the_fermi_level": {"−1.5 to 0 eV": 0.59, "−0.3 to 0 eV": 0.6, "0 to 0.3 eV": 0.57, "0 to 1.5 eV": 1.08}, "shares_at_the_fermi_level_percent": {"Sc 3d": 68, "Al 3p": 6, "Ag 4d": 3, "the rest": 22}, "states_at_the_fermi_level_per_eV_per_atom_of_its_element": {"Sc 3d": 0.73, "Ag 4d": 0.056, "Al 3p": 0.18}}, "ground_state": {"method": "r²SCAN", "program": "our DFT code", "energy_above_hull_meV_per_atom": 0, "magnetic_order": "none"}, "notes_on_the_results": {"notes": ["Within 1.5 eV of the Fermi level the density of states, per eV and atom and averaged over about 0.1 eV, is highest (1.69) at +0.45 eV. It stays above half of that from +0.28 to +0.68 eV. Within 1.5 eV of the Fermi level it is lowest (0.42) at −1.35 eV."]}, "run_times": {"this_property": ["Our DFT code, r²SCAN single point with density of states (6 atoms, 484 k-points, 2,527-point k-mesh for the density of states): 28 s on 4 vCPUs (AMD EPYC)."]}}